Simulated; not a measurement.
{"formula": "Ra2PbF6", "space_group": "Immm", "property": "band gap", "method": {"name": "HSE06, without phonons or spin–orbit coupling, but for the values that name the coupling", "program": "our DFT code", "known_error": "In our tests on ten halides of Tl or Pb, HSE06 without spin–orbit coupling missed the measured gap by 0.3 eV on average, either way."}, "notes": ["The change that spin–orbit coupling makes to the gap is from HSE06 made self-consistent with it.", "In our tests on five halides of Tl or Pb, HSE06's gap with the coupling was 0.4 to 1.0 eV narrower than the measured one.", "Coordinates of k are in the reciprocal axes of the conventional cell.", "The remaining notes are on the crystal's structure and ground state.", "Nearly all the compounds of Ra from which the hull is built are copies of like elements' compounds, so a missing competing phase is likelier than usual."], "structure": {"cell": {"a": 4.418, "b": 6.243, "c": 13.159}, "sites": [["Ra", "4i", 0, 0, 0.3358], ["Pb", "2a", 0, 0, 0], ["F", "4h", 0, 0.2696, 0.5], ["F", "8l", 0, 0.2406, 0.159]], "relaxed_in": "r²SCAN", "starting_structure": "a guess, made by putting other elements into another crystal's structure, with its cell estimated from like compounds, by learned potentials and a fit to DFT's volumes"}, "values": {"band_gap_eV": 6.21, "gap_type": "indirect", "valence_top_at": "zone-boundary point k = (0.5, 0.5, 0)", "conduction_bottom_at": "zone-boundary point k = (0, 0.5, 0.5)", "least_direct_gap_eV": 6.66, "least_direct_gap_at": "zone-boundary point k = (0, 0.5, 0.5)", "band_gap_with_spin_orbit_eV": 5.8, "least_direct_gap_with_spin_orbit_eV": 6.22}, "ground_state": {"method": "r²SCAN", "program": "our DFT code", "energy_above_hull_meV_per_atom": 13, "band_gap_eV": 5.28, "band_gap_with_spin_orbit_eV": 4.87, "magnetic_order": "none"}, "repeats": [{"of": "relaxation and ground state", "report": ["VASP relaxed Ra₂PbF₆ again in r²SCAN, from our DFT code's structure but with its own starting spins, with VASP's own PAW files and energies of the elements. Our DFT code's values are in brackets.", "It has space group Immm, with a = 4.422 Å (4.418 Å), b = 6.246 Å (6.243 Å), c = 13.166 Å (13.159 Å), and no atom shifted by more than 0.003 Å within the cell.", "Formation energy: −3.560 eV per atom (−3.554).", "Volume: 20.20 Å³ per atom (20.17).", "Gap in HSE06: 6.22 eV (6.21).", "Gap in r²SCAN: 5.29 eV (5.28).", "For the gap, VASP ran HSE06 on a coarse k-mesh. Its gap is corrected by the change in our DFT code's from that mesh to the ground state's, which is under 0.01 eV."], "run_times": {"this_calculation": ["The learned potential PET-OMat, finite-difference Hessian to precondition DFT's relaxation, 2 runs (9 atoms): 6 to 7 s each on 4 vCPUs (AMD EPYC).", "Our DFT code, HSE06 single point with band energies (9 atoms, 16 k-points, bands at 2 k-points): 9 s on 16 vCPUs (Intel Xeon)."]}}], "run_times": {"this_property": ["Our DFT code, HSE06 single point with band energies, 2 runs (9 atoms): 9 s (32 k-points, bands at 1 k-point) and 15 s (36 k-points, bands at 4 k-points) on 16 vCPUs (Intel Xeon).", "Our DFT code, HSE06+SOC single point with band energies (9 atoms, 32 k-points, bands at 1 k-point): 5.2 min on 32 vCPUs (Intel Xeon).", "Together these used 2.9 vCPU-hours."]}}